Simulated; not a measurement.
{"formula": "Cr2GeC", "space_group": "P6_3/mmc", "property": "relaxed structure and ground state", "method": {"name": "LDA", "program": "dft", "in_general": "The crystal is relaxed with density functional theory in a plane-wave PAW code, using LDA, the local density approximation, with spin. DFT starts from a learned potential's guess (PET-MAD or PET-OMat) where that lies near the starting structure, and from the starting structure too where the guess goes far. A few collinear magnetic orders are tried wherever a moment survives, and the relaxation keeps the starting symmetry unless such an order lowers it. All this is at 0 K, for perfectly ordered crystals, without zero-point energy, spin–orbit coupling, a Hubbard U or long-range dispersion forces.", "caveats": ["Its PAW files were made for PBE, and in tests two programs' LDA formation energies typically differed by 0.01 eV per atom, and by 0.02 in oxides."]}, "structure": {"cell": {"a": 2.879, "c": 11.765}, "sites": [["Cr", "4f", "1/3", "2/3", 0.5859], ["Ge", "2c", "1/3", "2/3", 0.25], ["C", "2a", 0, 0, 0]], "relaxed_in": "LDA", "starting_structure": "a calculated one from the Materials Project", "before_relaxation": {"space_group": "P6_3/mmc", "cell": {"a": 2.982, "c": 12.217}, "sites": [["Cr", "4f", "1/3", "2/3", 0.5888], ["Ge", "2c", "1/3", "2/3", 0.25], ["C", "2a", 0, 0, 0]]}}, "values": {"volume_Å3_per_atom": 10.56, "density_g_per_cm3": 7.42, "formation_energy_eV_per_atom": -0.174, "band_gap_eV": 0.0, "magnetic_order": "none"}, "notes_on_the_results": {"notes": ["Relaxed Cr₂GeC: space group P6_3/mmc, 8 atoms in the primitive cell, 10.56 Å³ per atom, 7.42 g/cm³", "Neighbours: Cr has 3 C at 1.95 Å, 3 Ge at 2.55 Å and 9 Cr (3 at 2.62 and 6 at 2.88 Å). Ge has 6 Cr at 2.55 Å and 6 Ge at 2.88 Å [anticuboctahedron]. C has 6 Cr at 1.95 Å [CCr₆ octahedron, angles 85 to 95°].", "Formation energy: −0.174 eV per atom, from bcc Cr (space group Im-3m), Ge (space group Fd-3m) and graphite (space group P6_3/mmc).", "Magnetism: no moments. No lower state came from starting with parallel or opposed spins.", "Band gap (LDA): none, so it is a metal. The density of states at the Fermi level, averaged over about 0.1 eV, is 0.85 per eV per atom."]}, "run_times": {"this_calculation": ["LDA single point, 18 runs: from 5 s (8 atoms, 128 k-points, spin-polarised) to 19 s (16 atoms, 216 k-points, spin-polarised, light settings) on 4 vCPUs, summing to 3.1 min.", "LDA relaxation, 3 runs (8 atoms): from 11 s (676 k-points, 5 steps) to 26 s (432 k-points, spin-polarised, 7 steps) on 4 vCPUs, summing to 58 s.", "LDA single point with band energies (8 atoms, 784 k-points, bands at 244 k-points): 11 s on 4 vCPUs (Intel Xeon).", "Together these used 17 vCPU-minutes."]}}